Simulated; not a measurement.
{"formula": "AgAuO2", "space_group": "Pmna", "property": "band gap", "method": {"name": "HSE06, without phonons or spin–orbit coupling, but for the values that name the coupling", "program": "dft", "known_error": "In our one test on a compound with trivalent Cu, Ag or Au, the mixed-valent AgO, HSE06's gap was a few tenths of an eV narrower than the measured one, though it often overstates other metals' gaps between d levels."}, "notes": ["HSE06's band edges were sought on its k-mesh, at points where the ground state's bands lie at or near their edges, and where its own levels pointed to a narrower gap. So a place that symmetry doesn't fix is usually taken from those bands, and is only rough.", "The change that spin–orbit coupling makes to the gap is from HSE06 made self-consistent with it.", "Coordinates of k are in the reciprocal axes of the conventional cell."], "caution": "The crystal's structure or ground state is in some doubt; see the notes after the results.", "values": {"band_gap_eV": 1.52, "gap_type": "indirect", "valence_top_at": "Γ", "conduction_bottom_at": "near k = (0.37, 0.5, 0)", "least_direct_gap_eV": 1.98, "least_direct_gap_at": "Γ", "band_gap_with_spin_orbit_eV": 1.59, "least_direct_gap_with_spin_orbit_eV": 1.98}, "structure": {"cell": {"a": 5.416, "b": 5.383, "c": 4.022}, "sites": [["Ag", "2a", 0, 0, 0], ["Au", "2c", 0.5, 0.5, 0], ["O", "4g", 0.25, 0.2986, 0.25]], "relaxed_in": "r²SCAN", "starting_structure": "a calculated one from the Alexandria database"}, "ground_state": {"method": "r²SCAN", "program": "dft", "energy_above_hull_meV_per_atom": 13, "band_gap_eV": 0.44, "band_gap_with_spin_orbit_eV": 0.49, "magnetic_order": "none"}, "notes_on_the_results": {"notes": ["In hindsight, the test on AgO probably shows no error of HSE06's.", "The remaining notes are on the crystal's structure and ground state.", "The crystal lies 13 meV per atom above another structure of this formula, one from the Materials Project in space group P2_1/c."]}, "run_times": {"this_property": ["HSE06 single point with band energies, 2 runs (8 atoms): 9 s (36 k-points, bands at 1 k-point) and 16 s (175 k-points, bands at 5 k-points) on 16 vCPUs (AMD EPYC).", "HSE06+SOC single point with band energies (8 atoms, 36 k-points, bands at 1 k-point): 23 s on 16 vCPUs (AMD EPYC).", "Together these used 13 vCPU-minutes."]}}